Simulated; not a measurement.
{"formula": "BaLaBr5", "space_group": "C2/c", "property": "refractive index and optical absorption", "method": {"name": "r²SCAN+rVV10 by independent particles, moved to HSE06's gap, without excitons, local fields, phonons or spin–orbit coupling", "program": "dft", "known_error": "In our tests on 54 crystals with direct gaps over 1.2 eV, it missed the refractive index measured below the gap by 3% on average, while Abbe numbers were about a quarter too high, and absorption near the edge was often only half the measured."}, "notes": ["r²SCAN+rVV10 misplaces the f levels of La, so the transitions from or to them are unreliable.", "The onsets rest on HSE06's gap, which is too narrow in such halides, and leave out excitons, which lower a real edge and so take back part of that error. In our tests on five, that gap lay from 1.5 eV under the measured edge of absorption to 0.3 above it.", "The remaining notes are on the crystal's structure and ground state.", "The gap of a halide in r²SCAN+rVV10 is typically 25 to 35% too narrow, by our tests."], "caution": "Some of these results are doubtful; see the notes after them.", "structure": {"cell": {"a": 5.898, "b": 20.629, "c": 7.306, "beta": 93.13}, "sites": [["Ba", "4e", 0, 0.174, 0.25], ["La", "4e", 0, 0.4209, 0.25], ["Br", "4e", 0, 0.8683, 0.25], ["Br", "8f", 0.0053, 0.3066, 0.991], ["Br", "8f", 0.25, 0.4645, 0.6047]], "relaxed_in": "r²SCAN+rVV10", "starting_structure": "a calculated one from the Alexandria database"}, "values": {"refractive_index_at_long_wavelengths": 1.97, "electronic_permittivity": 3.87, "refractive_index_at_589_nm": 2.01, "refractive_index_at_589_nm_by_polarisation": {"at 41° from c": 1.98, "along b": 2.03, "at 44° from a": 2.04}, "birefringence_at_long_wavelengths": 0.051, "birefringence_at_589_nm": 0.055, "abbe_number": 28, "onset_of_direct_absorption_at_1_per_μm_eV": 4.64, "onset_above_band_gap_eV": 0.2, "onset_of_direct_absorption_at_10_per_μm_eV": 4.98, "direct_absorption_at_589_nm_per_μm": 0, "efficiency_of_an_ideal_solar_cell_0.5_μm_thick_by_direct_absorption_percent": 0.0}, "ground_state": {"method": "r²SCAN+rVV10", "program": "dft", "energy_above_hull_meV_per_atom": 13, "magnetic_order": "none"}, "notes_on_the_results": {"notes": ["Every transition is moved up by 0.89 eV, which makes the least direct gap 4.52 eV, as in HSE06. The band gap in HSE06 is 4.43 eV, and without phonons nothing is absorbed between the two.", "The transition across r²SCAN+rVV10's least direct gap, at Γ, is weak: its Kane energy 2|p|²/m is 0.07 eV, as a mean over polarisations. That is summed over the 3 transitions within about 0.03 eV of the lowest. The first transition at that point whose mean Kane energy is 1 eV or more lies 1.93 eV higher.", "The polarisations' onsets lie close together: their spread, from where one reaches 1 per μm to where all do, is 0.07 eV.", "Up to 12 eV, the mean ε₂, smoothed by 0.1 eV, has peaks of 1.9 at 5.3 eV and 7.5 at 7.5 eV.", "Spin–orbit coupling, which is left out, narrows the least direct gap by 0.09 eV, and may move the onsets by as much."]}, "run_times": {"this_property": ["HSE06 single point with band energies (14 atoms, 15 k-points, bands at 8 k-points): 20 s on 16 vCPUs (Intel Xeon).", "r²SCAN+rVV10 single point with independent-particle optics (14 atoms, 36 k-points, 167 bands, k·p interpolation between the k-points): 2.5 min on 4 vCPUs (Intel Xeon).", "r²SCAN+rVV10 single point with independent-particle optics (14 atoms, 36 k-points, 1 k-point for the optics, 71 empty bands): 54 s on 4 vCPUs (Intel Xeon).", "Together these used 19 vCPU-minutes."]}}